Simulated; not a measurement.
{"formula": "CdFe2I8", "space_group": "C2/m", "property": "band gap", "method": {"name": "HSE06, without phonons or spin–orbit coupling, but for the values that name the coupling", "program": "dft", "known_error": "In our tests on 44 magnetic insulators of 3d metals, HSE06 missed the measured gap, mostly an edge of absorption, by 0.7 eV on average, and was usually too wide."}, "notes": ["Whether the gap is direct is judged in the zone of the magnetic cell, which is twice as large as the crystal's primitive cell and folds its bands.", "That is with the moments along c, and is only an estimate, since a magnet's band edges may be other states in the two methods.", "The remaining notes are on the crystal's structure and ground state.", "r²SCAN+U+rVV10 can choose the wrong magnetic order, or give one to a crystal that really has none."], "caution": "The crystal's structure or ground state is in some doubt; see the notes after the results.", "values": {"band_gap_eV": 2.05, "gap_type": "indirect", "least_direct_gap_eV": 2.1, "band_gap_with_spin_orbit_eV": 1.93, "sizes_of_the_largest_moments_within_atomic_spheres_μB": {"Fe": 3.86, "I": 0.15}}, "structure": {"cell": {"a": 14.621, "b": 8.515, "c": 6.887, "beta": 92.54}, "sites": [["Cd", "2a", 0, 0, 0], ["Fe", "4i", 0.174, 0, 0.6248], ["I", "4i", 0.1751, 0, 0.2517], ["I", "4i", 0.3383, 0, 0.7445], ["I", "8j", 0.0857, 0.2409, 0.7527]], "relaxed_in": "r²SCAN+U+rVV10 (U = 2.5 eV on Fe)", "starting_structure": "a guess, made by putting other elements into another crystal's structure, and relaxing or resizing it with learned potentials"}, "ground_state": {"method": "r²SCAN+U+rVV10", "program": "dft", "energy_above_hull_meV_per_atom": 84, "band_gap_eV": 1.32, "band_gap_with_spin_orbit_eV": 1.21, "magnetic_order": "antiferromagnetic"}, "notes_on_the_results": {"notes": ["The gap with spin–orbit coupling is HSE06's, less the 0.12 eV that the coupling takes from the gap in r²SCAN+U+rVV10 on this structure.", "The remaining notes are on the crystal's structure and ground state.", "The crystal's relaxation moved far from the starting structure.", "The ground state's band edges weren't searched for again with spin–orbit coupling, so its gap with that may be too wide."]}, "run_times": {"this_property": ["HSE06 single point with band energies (22 atoms, 12 k-points, bands at 8 k-points, spin-polarised): 2.1 min on 32 vCPUs (Intel Xeon)."]}}